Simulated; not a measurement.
{"formula": "Sr2Bi2O2S3", "space_group": "C2/m", "property": "point defect", "of": {"defect": "S vacancy", "site": ["S", "4i", 0.3705, 0, 0.2865]}, "method": {"name": "HSE06 supercell at one k-point, with the atoms held where r²SCAN left them after a search in PBEsol, and corrected for its size", "program": "VASP 6.6.1, with our DFT code for the band gap and the permittivities, and pydefect 0.10.1 for the correction", "known_error": "Seven anion vacancies' levels were 0.5 eV from measured ones on average."}, "notes": ["Only the nearest neighbours are listed, so longer bonds may be left out.", "The remaining notes are on the crystal's structure and ground state.", "Without spin–orbit coupling, the gap in r²SCAN of a compound of Pb, Bi or Po can be far wider than the real one, as it is in PbTe and Bi₂Te₃.", "With spin–orbit coupling a gap in r²SCAN is usually too narrow, so it needn't be nearer the real one than the gap without."], "caution": "Some of these results are doubtful; see the notes after them.", "values": {"host_band_gap_eV": 2.08, "stable_charges": [2, 0, -2], "further_charges_may_be_stable": true, "transition_levels": [{"charges": "+2/0", "above_valence_band_eV": 1.23, "below_conduction_band_eV": 0.85}, {"charges": "0/-2", "above_valence_band_eV": 1.73, "below_conduction_band_eV": 0.35}]}, "structure": {"cell": {"a": 13.143, "b": 3.981, "c": 9.514, "beta": 124.19}, "sites": [["Sr", "4i", 0.0981, 0, 0.3913], ["Bi", "4i", 0.3079, 0, 0.8642], ["O", "4i", 0.313, 0, 0.6509], ["S", "2a", 0, 0, 0], ["S", "4i", 0.3705, 0, 0.2865]], "relaxed_in": "r²SCAN", "starting_structure": "a calculated one, made by putting other elements into a structure from the Materials Project or the Crystallography Open Database and relaxing it with the learned potential PET-OMat"}, "ground_state": {"method": "r²SCAN", "program": "our DFT code", "energy_above_hull_meV_per_atom": 0, "magnetic_order": "none"}, "notes_on_the_results": {"notes": ["Charges from +2 to −2 were calculated, in a supercell of 54 atoms whose images lie 10.0 Å apart. There, at one mean-value k-point, away from Γ, VASP relaxed 13 defect structures with PBEsol, and then, with r²SCAN, the best at each charge that the defect held. A relaxation stops, often at its first step in the second functional, once it is predicted to gain under 4 meV more in the first or 8 meV in the second, and that gain is counted. One that runs out of steps may have up to 50 meV left. The size correction (after Kumagai and Oba) uses a static permittivity of 12 to 109 by axis. Of two sites it is on the one that is lowest at a charge of +2, by 0.44 eV in PBEsol. Its other charges were started only there, and on another site its levels may differ.", "VASP then ran HSE06 on five of the defect's structures and on the perfect cell, with the atoms held. Those are the states that were stable in r²SCAN or might become so, and the hybrid hasn't tested any other charge. The valence-band top is the perfect cell's highest level, moved by r²SCAN's step from its k-point to the true top, and the gap of 2.1 eV is HSE06's by our DFT code. These values leave out spin–orbit coupling, which narrows the ground state's gap by 0.47 eV.", "As the Fermi level rises through the gap, the defect's charge seems to go from +2 to 0, then −2. (+2/0) lies 1.23 eV above the valence-band top and 0.85 eV below the conduction-band bottom. It takes more than one electron at once (negative U), and there the charge +1 lies 0.11 eV higher. (0/−2) lies 1.73 eV above the valence-band top and 0.35 eV below the conduction-band bottom. It takes more than one electron at once (negative U), and there the charge −1 lies 0.29 eV higher.", "Counting from the valence-band top, the study from r²SCAN's energies, in the same gap, has (+2/0) at 1.14 eV; (0/−2) at 1.73 eV.", "At a charge of +2, its 2 nearest Bi (at first 2.78 Å away) move about 0.15 Å outwards, and its 2 nearest Sr (at first 3.25 Å away) move about 0.1 Å outwards. At a charge of 0, its 2 nearest Bi (at first 2.78 Å away) move about 0.15 Å inwards, and its 2 nearest Sr (at first 3.25 Å away) move about 0.05 Å outwards. At a charge of −2, one S atom nearby moves 1.7 Å, to lie between two empty sites, and then has 4 Sr at 2.91 Å.", "The study in r²SCAN has these doubts, which the hybrid hasn't tested. A separate search, for the crystal's doping limits, found this defect lower, with a formation energy at the valence-band top of 3.24 eV at a charge of −1 and 4.64 eV at −2, though perhaps on another site. So a stable charge or a level may be missing or wrong here."]}, "run_times": {"this_property": ["Our DFT code, r²SCAN single point (9 atoms, 48 k-points): 7 s on 4 vCPUs (AMD EPYC).", "Our DFT code, HSE06 single point with band energies (9 atoms, 54 k-points, bands at 4 k-points): 1.7 min on 16 vCPUs (Intel Xeon).", "Our DFT code, r²SCAN single point with band energies (9 atoms, 108 k-points, bands at 4 k-points): 9 s on 4 vCPUs (Intel Xeon 6975P-C).", "Our DFT code, r²SCAN DFPT Γ-point phonons, permittivity and Born charges with their ground state (9 atoms, 81 k-points, further k-points of its own for the field's response): 54 s on 16 vCPUs (AMD EPYC).", "Our DFT code, r²SCAN DFPT Γ-point phonons with their ground state (9 atoms, 300 k-points): 41 s on 16 vCPUs (AMD EPYC).", "pydefect, finite-size charge corrections, 18 runs: 2 to 3 s each on 4 vCPUs (AMD EPYC), summing to 44 s.", "Its runs, timed or not, include those on the perfect crystal, and the semilocal search for the defect's structures."]}}